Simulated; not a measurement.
{"formula": "NiF2", "space_group": "P4_2/mnm", "property": "barrier to an ion's migration", "of": {"ion": "F", "charge": -1, "mechanism": "vacancy", "path": "the easiest"}, "method": {"name": "HSE06 in a supercell, on paths from nudged elastic bands in the learned potential PET-OMat", "program": "The DFT code, with UPET 0.3.1 and ASE 3.30 for the paths", "known_error": "In our tests on 21 barriers of charged defects in insulators, nearly all of them vacancies, HSE06 missed the measured one by 0.16 eV on average and was too low in 17, where r²SCAN missed by 0.13 eV; none of those tests was on a magnet."}, "notes": ["The barrier is the least energy, above the lowest form of one isolated vacancy, at which the hops that were found join into an endless path. The energy to make the vacancy, its binding to other defects, and zero-point motion are left out.", "The potential's own figures and the size corrections come from structures that the learned potential PET-OMat relaxed and DFT didn't. The potential was trained on PBE, and has no notion of charge.", "Each energy has its own size correction, for the strain between the defect and its periodic copies, which the potential finds in a cell of 288 atoms.", "HSE06 samples the supercell's whole zone with one special k-point.", "The search follows a limited number of forms and hops, and can miss a lower path.", "Fixed settings of the search for hops, unless a run says otherwise: BFGS relaxes the defect's forms to 0.015 eV/Å or for 150 steps, whichever comes first. Each hop is first relaxed halfway along, in up to 5 of the roomiest ways past the atoms in between. Only hops that may bear on a barrier, and a few more, get a band, by one of those ways. Another way gets one only if its middle lies below that band's top, so a lower way can be missed. A band starts with 5 to 9 images between its ends, and has springs of 1 eV/Å² and the improved tangent. FIRE moves it to 0.3 eV/Å or for 25 steps, and then, with its top image climbing and looser limits for the others, to 0.04 eV/Å or for 80 steps. A band that passes a resting place is split there. A top image that hasn't settled is then moved on its own, by BFGS. A hop is given up if its ends relax to other places, if over 0.12 eV/Å is left on its top image, or if an atom jumps over 2.2 Å between images. In a larger cell BFGS relaxes each form and saddle to 0.01 eV/Å or for 110 steps, with a saddle kept from moving along its unstable mode, or along its band if none is found. It counts as lost there if its fastest atom's distance to one of its 4 nearest neighbours changes by over 0.3 Å. Any band still running 120 minutes into the search is stopped, and so is any relaxation at 180 minutes.", "Fixed settings of the denser bands in PET-OMat: up to 12 hops that still have no saddle, and may decide the easiest path or the barrier that was asked for, get such bands from two starts, and keep the lower. Those have 7 to 35 images between their ends, whatever number the run has set, and springs of 5 eV/Å². FIRE moves them whole for up to 250 steps, and only then do their top images climb, by BFGS. They are given up 220 minutes into the search, and in this potential the search's other two limits on time are 180 minutes longer than usual.", "Fixed settings of DFT's correction of a hop: it takes up to 10 quasi-Newton steps, which start from the potential's force constants and move no atom over 0.2 Å. They end once the next is predicted to change the energy by under 0.02 eV, or 0.06 after the last that is allowed, and that change is added. A saddle whose first forces reach 0.15 eV/Å (rms) is also tested by a step off it, if any step is left. HSE06 takes its own such steps after the semilocal functional's, from that one's geometry and force constants wherever it has settled the cell.", "The remaining notes are on the crystal's structure and ground state.", "In our tests on five chlorides and bromides, the gap in r²SCAN with a U was up to 1.5 eV too narrow. We have tested no fluoride, whose gap may be several eV too narrow.", "r²SCAN+U can choose the wrong magnetic order, or give one to a crystal that really has none."], "caution": "Some of these results are doubtful; see the notes after them.", "structure": {"cell": {"a": 4.663, "c": 3.073}, "sites": [["Ni", "2a", 0, 0, 0], ["F", "4f", 0.303, 0.303, 0]], "relaxed_in": "r²SCAN+U (U = 2.4 eV on Ni)", "starting_structure": "a measured one from the Crystallography Open Database"}, "values": {"barrier_eV": 0.81, "path_crosses_the_crystal": "in all three directions", "hops_calculated_in_DFT": [{"between": "two F sites", "length_Å": 2.84, "saddle_above_the_lowest_form_eV": 0.81}], "neighbours_of_the_moving_ion": {"at_the_limiting_saddle": "2 Ni at 1.90 to 2.18 Å and 5 F at 2.49 to 2.82 Å", "nearest_other_atom_there": "Ni at 2.54 Å", "nearest_Ni_there_had_they_not_moved": "1.77 to 2.27 Å", "nearest_Ni_when_it_is_on_its_lattice_site": "3 at 2.01 Å"}, "size_correction_in_the_barrier_eV": -0.06, "by_the_learned_potential_alone": {"barrier_eV": 0.84, "energies_along_the_limiting_hop_without_size_correction_eV": [0.0, 0.3, 0.73, 0.89, 0.62, 0.13, 0.01], "limiting_hop_bows_by_Å": 0.4}}, "ground_state": {"method": "r²SCAN+U", "program": "dft", "energy_above_hull_meV_per_atom": 0, "magnetic_order": "antiferromagnetic"}, "notes_on_the_results": {"notes": ["The supercell has 48 atoms and repeats every 9.0 Å, with the crystal's lattice held. The vacancy is made by removing F⁻, against a uniform background charge, so no polaron goes with it. The lattice is r²SCAN+U's, and HSE06's own could give another barrier. The potential has no notion of charge, so its own energies may be those of another charge.", "For the vacancy, DFT's energy is that of a structure which the potential relaxed and DFT didn't, since DFT's forces on it were already small.", "For comparison, r²SCAN+U by the DFT code puts the limiting saddle 0.81 eV above the same form of the vacancy, with the same correction for the cell's size, where HSE06 has 0.81. r²SCAN+U's forces were already small for the vacancy and the saddle, which it left as the potential had relaxed them.", "The supercell's net moment is 0.0 μB with the vacancy at rest, and 0.0 at the saddle. Each was started from one pattern of spins, and other states of the spins or orbitals, which weren't searched, could shift the barrier.", "On the vacancy as the potential had relaxed it, HSE06 found forces of 0.09 eV/Å (rms), for which the change from relaxing, under 0.02 eV, was only estimated. On the saddle as the potential had relaxed it, HSE06 found forces of 0.08 eV/Å (rms), and took 1 step, which moved atoms by up to 0.06 Å.", "Of 6 candidate hops, the potential has a finished band for 4. With no correction for the cell's size, it has the limiting hop's top at 0.89 eV. The lowest hops that this calculation left to the potential are one of 2.60 Å along ⟨110⟩, with its top at 1.10 eV; one of 3.07 Å along c, at 1.41 eV; one of 3.37 Å in the ab plane, at 1.56 eV. Those with no finished band include one of 4.02 Å, whose roughly relaxed middle lies at 4.46 eV.", "To the potential this lattice is squeezed, with a mean pressure of 3.9 GPa, which can shift its own values. PET-OMat learned the oxides and fluorides of Ni with a Hubbard U. PET-OMat takes no spins as input, and learned mostly from parallel ones.", "In the supercell the potential has 0.89 eV for the saddle that limits its own easiest path, and on the same structures, with no atom moved, a second potential, MACE-MPA-0, has 0.99 eV."]}, "run_times": {"this_property": ["PBEsol+U single point (6 atoms, 54 k-points, spin-polarised): 2 s on 4 vCPUs (AMD EPYC).", "HSE06 single point, 5 runs (spin-polarised): from 6 s (6 atoms, 54 k-points) to 72 s (47 atoms, 1 k-point, charged cell) on 16 vCPUs, summing to 3.6 min.", "r²SCAN+U single point, 3 runs (spin-polarised): from 3 s (6 atoms, 54 k-points) to 17 s (47 atoms, 1 k-point, charged cell) on 4 vCPUs (AMD EPYC), summing to 37 s.", "The learned potential PET-OMat, relaxations and nudged elastic bands for a vacancy's hops, then single points of the smaller cell in MACE-MPA-0 (47 atoms, at least 4 paths, minima and saddles relaxed again with 287 atoms): 2.5 min on 16 vCPUs (AMD EPYC).", "The learned potential PET-OMat, finite-difference Hessian to precondition DFT's steps, 2 runs (47 atoms): 26 to 45 s each on 4 vCPUs (AMD EPYC).", "Together these used 1.7 vCPU-hours."]}}